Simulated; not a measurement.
{"series": "A radical breaks one of a surface atom's bonds (the surface: Si₀.₅Ge₀.₅(100)-(2×1), with one F on each dimer atom; the site: 2; the bond: to *Si (a back bond); the atom's end groups: F₃; the atom's bonds to the solid: 1; the atom that the radical attacks: the reacting one; the earlier steps: 2 × F₂)", "what_changes": "the etchant", "about": "These values are gathered from the members' own records, and the series may have further members that aren't given here. A pair of members is compared in the methods that have both. The methods disagree on it if two put it in opposite orders, each by more than any stated margin, and it's otherwise too close to tell if one is within that margin. Signs are counted likewise. A percentage is null where the mean size is within the margin. Agreement between methods doesn't show that they're right.", "quantities": [{"quantity": "the reaction energy, in eV", "methods_and_checks": ["Plane-wave PAW DFT on slabs in the DFT code, with no zero-point terms. A learned potential proposed the structures, r²SCAN+rVV10 converged them, and any other method is a single point on those. For five abstractions of H from silanes and germane by H or Br atoms in the gas, whose measured activation energies are 0.03 to 0.22 eV, r²SCAN+rVV10 and HSE06-D3(BJ) gave no barrier, and CCSD(T) on r²SCAN+rVV10's paths was 67% too low, so all missed our mark. The highest step of one atom's removal didn't predict the measured activation energies of eight whole etches of Si and SiO₂, and missed our mark. Three of those, all by halogens or their atoms, had a stage for which no path to a stable product was found, and the other five were off by 0.8 eV on average (about 80%). RPBE has no dispersion term, so can put a state that dispersion binds, as it does a large adsorbed molecule, far too high. The methods' agreement is therefore also counted without it."], "members": [{"member": "F", "note": "Its own record lists a doubt. Earlier steps left its group in a pit, and the value includes the relief of any strain there.", "r²SCAN+rVV10": -4.12, "HSE06-D3(BJ)": -4.06, "rev-vdW-DF2": -4.39, "RPBE": -4.93}, {"member": "H", "note": "Its own record lists a doubt. Earlier steps left its group in a pit, and the value includes the relief of any strain there.", "r²SCAN+rVV10": -1.4, "HSE06-D3(BJ)": -1.45, "rev-vdW-DF2": -1.69, "RPBE": -2.45}], "agreement": {"margin": 0.03, "all methods but RPBE": {"on_each_member's_sign": {"agree": 2, "disagree": 0}, "on_each_pair's_order": {"agree": 1, "disagree": 0}}, "all methods": {"on_each_member's_sign": {"agree": 2, "disagree": 0}, "on_each_pair's_order": {"agree": 1, "disagree": 0}}, "HSE06-D3(BJ) against r²SCAN+rVV10": {"on_each_member's_sign": {"agree": 2, "disagree": 0}, "on_each_pair's_order": {"agree": 1, "disagree": 0}, "mean_difference": 0.005, "mean_absolute_difference_as_percent_of_the_mean_size": 2.0, "mean_absolute_difference_in_changes_between_members_as_percent_of_their_mean_size": 4.0}, "rev-vdW-DF2 against r²SCAN+rVV10": {"on_each_member's_sign": {"agree": 2, "disagree": 0}, "on_each_pair's_order": {"agree": 1, "disagree": 0}, "mean_difference": -0.28, "mean_absolute_difference_as_percent_of_the_mean_size": 10.1, "mean_absolute_difference_in_changes_between_members_as_percent_of_their_mean_size": 0.7}, "RPBE against r²SCAN+rVV10": {"on_each_member's_sign": {"agree": 2, "disagree": 0}, "on_each_pair's_order": {"agree": 1, "disagree": 0}, "mean_difference": -0.93, "mean_absolute_difference_as_percent_of_the_mean_size": 33.7, "mean_absolute_difference_in_changes_between_members_as_percent_of_their_mean_size": 8.8}}}]}